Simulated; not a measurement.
{"formula": "KRaY(BO3)2", "space_group": "R3m", "property": "relaxed structure and formation energy", "method": {"name": "r²SCAN", "program": "dft", "known_error": "On oxides and halides in our tests, it missed measured formation enthalpies by 0.07 eV per atom and volumes by 1% on average."}, "notes": ["A learned potential took the relaxation's first steps, and DFT finished it. No distortion of lower symmetry was looked for, except any that an order of spins or orbitals brings, so the crystal may be unstable against one.", "The values with spin–orbit coupling rest on a further run, with no atom moved. All the others leave it out.", "The hull is built from a list of measured and predicted phases of these elements, in the same method. Most of those were relaxed by a learned potential and then loosely by DFT, which in a few left the potential's cell as it was.", "In our tests the cohesive energies of 22 transition metals missed by 0.4 eV per atom on average, and a compound carries its elements' errors in proportion.", "A label such as B1 counts that element's sites, in the structure's order.", "Our list of phases has no other structure of this formula, so none was compared.", "Nearly all the compounds of Ra from which the hull is built are copies of like elements' compounds, so a missing competing phase is likelier than usual.", "Radium has no stable isotope, so this crystal is radioactive.", "The gap in r²SCAN is typically 20 to 30% too narrow, by our tests."], "values": {"formation_energy_eV_per_atom": -3.021, "energy_above_hull_meV_per_atom": 0, "cohesive_energy_eV_per_atom": 6.28, "band_gap_eV": 4.55, "gap_is_direct": true, "least_direct_gap_eV": 4.55, "density_g_per_cm3": 5.01, "volume_Å3_per_atom": 14.2, "magnetic_order": "none", "formation_energy_with_spin_orbit_eV_per_atom": -3.021, "band_gap_with_spin_orbit_eV": 4.56, "least_direct_gap_with_spin_orbit_eV": 4.56, "dimensions_of_bonding": 3, "is_polar": true, "nearest_neighbours_Å": {"B–O": 1.38, "Y–O": 2.25, "K–O": 2.8, "Ra–O": 2.89}, "neighbours": {"K": "12 O (6 at 2.80, 3 at 3.24 and 3 at 3.58 Å) [distorted KO₁₂ cuboctahedron]", "Ra": "9 O (6 at 2.89 and 3 at 2.96 Å)", "Y": "6 O (3 at 2.25 and 3 at 2.26 Å) [YO₆ octahedron, angles 86 to 94°]", "B1 and B2": "3 O at 1.38 Å", "O1": "1 B at 1.38 Å, 1 Y at 2.26 Å, 2 Ra at 2.89 Å and 2 K at 3.24 and 3.58 Å", "O2": "1 B at 1.38 Å, 1 Y at 2.25 Å, 2 K at 2.80 Å and 1 Ra at 2.96 Å"}, "shortest_distances_of_other_pairs_Å": {"K–B": 3.21, "Ra–B": 3.29, "K–Ra": 3.65, "K–Y": 3.7, "Ra–Y": 3.74}, "lowest_mixture_of_other_formulas": [{"formula": "Ra3Y(BO3)3", "space_group": "P6_3cm", "share_of_atoms": 0.485, "formation_energy_eV_per_atom": -3.098, "structure_is_by_analogy": true}, {"formula": "K3Y3(BO3)4", "space_group": "P2_1/c", "share_of_atoms": 0.333, "formation_energy_eV_per_atom": -3.009, "structure_is_from": "the Materials Project"}, {"formula": "K3Y(BO3)2", "space_group": "Pnnm", "share_of_atoms": 0.182, "formation_energy_eV_per_atom": -2.701, "structure_is_from": "the Materials Project"}], "energy_above_that_mixture_meV_per_atom": -25}, "structure": {"cell": {"a": 5.481, "c": 18.014}, "sites": [["K", "3a", 0, 0, 0], ["Ra", "3a", 0, 0, 0.4347], ["Y", "3a", 0, 0, 0.2273], ["B", "3a", 0, 0, 0.6371], ["B", "3a", 0, 0, 0.8173], ["O", "9b", 0.1455, 0.8545, 0.8169], ["O", "9b", 0.1875, 0.8125, 0.3033]], "relaxed_in": "r²SCAN", "before_relaxation": {"source": "a guess, made by putting other elements into another crystal's structure, with its cell estimated from like compounds, by learned potentials and a fit to DFT's volumes", "space_group": "R3m", "cell": {"a": 5.532, "c": 18.019}, "sites": [["K", "3a", 0, 0, 0], ["Ra", "3a", 0, 0, 0.4474], ["Y", "3a", 0, 0, 0.2354], ["B", "3a", 0, 0, 0.6432], ["B", "3a", 0, 0, 0.8247], ["O", "9b", 0.1445, 0.8555, 0.8254], ["O", "9b", 0.1886, 0.8114, 0.3087]]}}, "notes_on_the_results": {"notes": ["Through its 9 O, Ra shares a face with 1 Y, edges with 3 Y and 3 B, and corners with 6 Ra and 3 B. Through its 6 O, Y shares a face with 1 Ra, edges with 3 Ra, and corners with 6 B. Through its 3 O, B1 shares corners with 3 Ra and 3 Y. Through its 3 O, B2 shares edges with 3 Ra, and corners with 3 Y. That count leaves out K.", "The formation energy is relative to bcc K, bcc Ra, hcp Y (ferromagnetic in r²SCAN, unlike the real metal; the moments lower that metal by about 40 meV per Y atom), α-rhombohedral B and O₂ molecules.", "The relaxed crystal is itself among the listed phases, one built by analogy with a form of KBaYB₂O₆.", "No moments survive from a start with parallel spins.", "The band gap is direct, at Γ."]}, "run_times": {"relaxation_and_ground_state": ["The learned potential PET-MAD, first guess at the structure, which DFT may not use (11 atoms): 12 s on 4 vCPUs (AMD EPYC).", "r²SCAN single point, 3 runs (11 atoms): from 4 s (50 k-points) to 40 s (245 k-points) on 4 vCPUs, summing to 73 s.", "r²SCAN relaxation (11 atoms, 4×4×4 k-mesh, 9 steps): 1.8 min on 4 vCPUs (Intel Xeon).", "r²SCAN single point with band energies, 2 runs (11 atoms, 108 k-points): 7 s (bands at 13 k-points) and 11 s (bands at 60 k-points) on 4 vCPUs (AMD EPYC).", "r²SCAN+SOC single point with band energies (11 atoms, 50 k-points, bands at 8 k-points): 65 s on 4 vCPUs (Intel Xeon).", "Together these used 18 vCPU-minutes."]}}